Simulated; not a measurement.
{"formula": "BaMoF5", "space_group": "P2_12_12_1", "property": "electric field gradients and quadrupole couplings", "method": {"name": "r²SCAN+U (U = 2.7 eV on Mo)", "program": "dft", "known_error": "In our tests on 74 crystals, none a known magnet or with a U, 83 quadrupole couplings lay typically 10% from the measured ones, but small ones can be far off, and in four salts with nearly degenerate d orbitals Fe's Mössbauer splittings were mostly 1.6 to 3 times too large."}, "notes": ["The gradients are for atoms at rest. Vzz is the tensor's principal value of largest size. A coupling is the size of eQVzz/h, for the isotope's tabulated quadrupole moment Q (Stone, IAEA, INDC(NDS)-0833, 2021). A site's number counts its element's sites in the structure's order.", "The gradients are those of the magnetic state, whose order, uneven filling of the orbitals or slight distortion can give a site a gradient or an asymmetry that the structure's symmetry forbids. Where it makes a site's atoms differ, the largest is given. An NQR line leaves out the hyperfine field of that order, which would split it.", "The remaining notes are on the crystal's structure and ground state.", "The gap in r²SCAN+U may be too narrow, but a U on Mo or W can also open a gap in a crystal that is really a metal.", "r²SCAN+U can choose the wrong magnetic order, or give one to a crystal that really has none."], "caution": "The crystal's structure or ground state is in some doubt; see the notes after the results.", "structure": {"cell": {"a": 4.803, "b": 6.114, "c": 14.131}, "sites": [["Ba", "4a", 0.3481, 0.1476, 0.1608], ["Mo", "4a", 0.0323, 0.1299, 0.411], ["F", "4a", 0.1415, 0.8829, 0.0094], ["F", "4a", -0.1271, 0.8825, 0.4907], ["F", "4a", 0.3167, 0.6312, 0.1705], ["F", "4a", 0.3113, 0.1094, 0.825], ["F", "4a", 0.3088, 0.6203, 0.8287]], "relaxed_in": "r²SCAN+U (U = 2.7 eV on Mo)", "starting_structure": "a guess, made by putting other elements into another crystal's structure, and relaxing or resizing it with learned potentials"}, "values": {"sites": {"Ba": {"Vzz_1e21_V_per_m2": 4.44, "asymmetry": 0.32, "Vzz_axis": "towards a neighbouring F", "isotope": "137Ba", "quadrupole_coupling_size_MHz": 25.4, "highest_NQR_line_MHz": 12.9}, "Mo": {"Vzz_1e21_V_per_m2": -3.5, "asymmetry": 0.29, "isotope": "95Mo", "quadrupole_coupling_size_MHz": 1.86, "highest_NQR_line_MHz": 0.55}, "F1": {"Vzz_1e21_V_per_m2": 8.33, "asymmetry": 0.48}, "F2": {"Vzz_1e21_V_per_m2": 7.18, "asymmetry": 0.64}, "F3": {"Vzz_1e21_V_per_m2": 8.16, "asymmetry": 0.46}, "F4": {"Vzz_1e21_V_per_m2": 6.95, "asymmetry": 0.2}, "F5": {"Vzz_1e21_V_per_m2": 6.64, "asymmetry": 0.22}}}, "ground_state": {"method": "r²SCAN+U", "program": "dft", "energy_above_hull_meV_per_atom": 0, "magnetic_order": "ferromagnetic", "kind_of_order_is_decided_in_this_method": false}, "notes_on_the_results": {"notes": ["The remaining notes are on the crystal's structure and ground state.", "The crystal's relaxation moved far from the starting structure.", "The magnetic order is undecided, since the lowest states are too close to rank with confidence.", "The gap depends on the order: in r²SCAN+U and on the same k-points, another state, with opposed spins and no net moment, has a gap that is 0.22 eV wider."]}, "run_times": {"this_property": ["r²SCAN+U single point with electric field gradients (28 atoms, 96 k-points, spin-polarised): 45 s on 16 vCPUs (AMD EPYC)."]}}